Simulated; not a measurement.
{"formula": "ZnCo2O4", "space_group": "Fd-3m", "property": "relaxed structure and ground state", "method": {"name": "BEEF-vdW", "program": "VASP 6.6.1", "in_general": "The crystal is relaxed with density functional theory in VASP, a plane-wave PAW code, using BEEF-vdW, a nonlocal van der Waals functional that was trained on molecules, solids and surfaces, with spin. DFT starts from a learned potential's guess (PET-MAD or PET-OMat) where that lies near the starting structure, and from the starting structure too where the guess goes far. A few collinear magnetic orders are tried wherever a moment survives, and the relaxation keeps the starting symmetry unless such an order lowers it. All this is at 0 K, for perfectly ordered crystals, without zero-point energy, spin–orbit coupling or a Hubbard U. VASP gives the energies, forces and stresses, and our own optimiser moves the atoms and the cell, with the stress corrected for the finite cutoff."}, "structure": {"origin_choice": 2, "cell": {"a": 8.2}, "sites": [["Zn", "8a", 0.125, 0.125, 0.125], ["Co", "16d", 0.5, 0.5, 0.5], ["O", "32e", 0.2645, 0.2645, 0.2645]], "relaxed_in": "BEEF-vdW", "starting_structure": "a calculated one from the Materials Project", "before_relaxation": {"space_group": "Fd-3m", "origin_choice": 2, "cell": {"a": 8.067}, "sites": [["Zn", "8a", 0.125, 0.125, 0.125], ["Co", "16d", 0.5, 0.5, 0.5], ["O", "32e", 0.2641, 0.2641, 0.2641]]}}, "values": {"volume_Å3_per_atom": 9.84, "density_g_per_cm3": 5.96, "formation_energy_eV_per_atom": -1.2, "band_gap_eV": 0.88, "least_direct_gap_eV": 0.88, "magnetic_order": "none"}, "notes_on_the_results": {"notes": ["Relaxed ZnCo₂O₄: space group Fd-3m, 14 atoms in the primitive cell, 9.84 Å³ per atom, 5.96 g/cm³", "Neighbours: Zn has 4 O at 1.98 Å [ZnO₄ tetrahedron]. Co has 6 O at 1.94 Å [CoO₆ octahedron, angles 83 to 97°]. O has 3 Co at 1.94 Å and 1 Zn at 1.98 Å. The shortest Co–Co distance is 2.90 Å, Zn–Co 3.40 Å and Zn–Zn 3.55 Å.", "Formation energy: −1.200 eV per atom, from hcp Zn (space group P6_3/mmc), ferromagnetic hcp Co (space group P6_3/mmc) and O₂ molecules.", "Magnetism: no moments. No lower state came from starting with parallel or opposed spins.", "Band gap (BEEF-vdW): 0.88 eV, direct, at a point near k = (0.93, 0, 0). Here k is in the reciprocal axes of the conventional cell."]}, "run_times": {"this_calculation": ["VASP, BEEF-vdW single point, 8 runs (14 atoms): from 38 s (5×5×5 k-mesh) to 70 min (5×5×5 k-mesh, spin-polarised, light settings) on 16 vCPUs, summing to 1.9 h.", "VASP, BEEF-vdW single point, 2 runs (28 atoms, 54 k-points, spin-polarised, light settings): 58 min to 1.7 h each on 32 vCPUs.", "The learned potential PET-OMat, finite-difference Hessian to precondition DFT's relaxation (14 atoms): 19 s on 4 vCPUs (AMD EPYC).", "VASP, BEEF-vdW relaxation (14 atoms, 4×4×4 k-mesh, 3 steps): 1.9 min on 16 vCPUs (Intel Xeon).", "VASP, BEEF-vdW single point with band energies (14 atoms, 5×5×5 k-mesh, bands at 73 k-points): 5.1 min on 16 vCPUs (AMD EPYC).", "Together these used 119 vCPU-hours."]}}